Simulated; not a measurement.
{"formula": "MgCd4S5", "space_group": "R3m", "property": "point defect", "of": {"defect": "In on Cd's site", "site": ["Cd", "3a", 0, 0, 0.7991]}, "method": {"name": "HSE06 supercell at one k-point, with the atoms held where r²SCAN+rVV10 left them after a search in PBEsol, and corrected for its size", "program": "VASP 6.6.1, with our DFT code for the band gap and the permittivities, and pydefect 0.10.1 for the correction", "known_error": "Twenty donors' levels were 0.13 eV from measured ones on average, but the eight deeper than 0.1 eV were 0.3 off and the worst 1.2."}, "notes": ["Only the nearest neighbours are listed, so longer bonds may be left out.", "A shallow level's depth isn't the hybrid's own, since the model takes its mass and permittivity from the study in r²SCAN.", "The remaining notes are on the crystal's structure and ground state.", "The gap in r²SCAN+rVV10 is typically 20 to 30% too narrow, by our tests."], "values": {"host_band_gap_eV": 2.39, "stable_charges": [1, 0], "transition_levels": [{"charges": "+1/0", "above_valence_band_eV": 2.35, "below_conduction_band_eV": 0.04, "kind": "shallow donor"}]}, "structure": {"cell": {"a": 4.108, "c": 50.325}, "sites": [["Mg", "3a", 0, 0, 0], ["Cd", "3a", 0, 0, 0.2], ["Cd", "3a", 0, 0, 0.398], ["Cd", "3a", 0, 0, 0.6008], ["Cd", "3a", 0, 0, 0.7991], ["S", "3a", 0, 0, 0.1497], ["S", "3a", 0, 0, 0.3476], ["S", "3a", 0, 0, 0.5506], ["S", "3a", 0, 0, 0.7488], ["S", "3a", 0, 0, 0.9515]], "relaxed_in": "r²SCAN+rVV10", "starting_structure": "a calculated one from the Alexandria database"}, "ground_state": {"method": "r²SCAN+rVV10", "program": "our DFT code", "energy_above_hull_meV_per_atom": 16, "magnetic_order": "none"}, "notes_on_the_results": {"notes": ["Charges from +1 to −1 were calculated, in a supercell of 70 atoms whose images lie 10.9 Å apart. There, at one mean-value k-point, away from Γ, VASP relaxed ten defect structures with PBEsol, and then, with r²SCAN+rVV10, the best at each charge that the defect held. A relaxation stops, often at its first step in the second functional, once it is predicted to gain under 4 meV more in the first or 8 meV in the second, and that gain is counted. One that runs out of steps may have up to 50 meV left. The size correction (after Kumagai and Oba) uses a static permittivity of 8.2 to 8.3 by axis. Of three sites it is on the one that is lowest at a charge of +1, by 0.00 and 0.05 eV in PBEsol. Its other charges were started only there, and on another site its levels may differ. Of the four sites that Cd has, only three were calculated.", "VASP then ran HSE06 on two of the defect's structures and on the perfect cell, with the atoms held. Those are the states that were stable in r²SCAN or might become so, and the hybrid hasn't tested any other charge. The valence-band top is the perfect cell's highest level, moved by r²SCAN's step from its k-point to the true top, and the gap of 2.4 eV is HSE06's by our DFT code.", "As the Fermi level rises through the gap, the defect's charge goes from +1 to 0. (+1/0) is shallow: no deeper state of its electron was found, and a hydrogen-like model with a calculated band mass of 0.19 free-electron masses binds it by roughly 0.038 eV. No negative state was found to be stable in the gap.", "Counting from the valence-band top, the study from r²SCAN+rVV10's energies, in the same gap, has (+1/0) shallow, about 0.038 eV from the conduction-band bottom by a hydrogen-like model.", "At a charge of +1, it has 4 S at 2.46 Å, where Cd had 4 S at 2.53 Å."]}, "run_times": {"this_property": ["Our DFT code, r²SCAN single point, 2 runs (10 atoms): 7 s (49 k-points) and 14 s (196 k-points) on 4 vCPUs (AMD EPYC).", "Our DFT code, r²SCAN single point with band energies, 3 runs (10 atoms): from 8 s (49 k-points, bands at 3 k-points) to 14 s (49 k-points, bands at 28 k-points) on 4 vCPUs (AMD EPYC), summing to 35 s.", "Our DFT code, HSE06 single point (10 atoms, 49 k-points): 30 s on 16 vCPUs (AMD EPYC).", "Our DFT code, r²SCAN DFPT Γ-point phonons, permittivity and Born charges with their ground state (10 atoms, 100 k-points, further k-points of its own for the field's response): 67 s on 16 vCPUs (AMD EPYC).", "pydefect, finite-size charge corrections, 17 runs: 2 to 4 s each on 4 vCPUs, summing to 42 s.", "Its runs, timed or not, include those on the perfect crystal, and the semilocal search for the defect's structures."]}}